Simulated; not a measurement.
{"formula": "ErAgSn", "space_group": "P-62m", "property": "Bader charges", "method": {"name": "r²SCAN, with Bader's analysis of the density", "program": "our DFT code", "known_error": "In our tests on ten compounds of lanthanides with 4f in the core, our DFT code's charge on the lanthanide was 0.03 to 0.08 e higher than VASP's, and no other element's differed by more."}, "notes": ["Sites are numbered by element in the order of the structure's list, and are given only where an element's atoms differ by 0.05 e or more.", "A Bader charge is not an oxidation state: in a salt it's usually smaller, and in an alloy it also counts how the atoms share the space.", "Our own script averages the atoms' charges, and gives any maximum of the density on a bond between two like atoms of a non-metal or metalloid to those atoms.", "Electrons between the atoms, as in an electride, count as an atom's unless the density has a maximum there.", "The values leave out spin–orbit coupling.", "The remaining notes are on the crystal's structure and ground state.", "A real form can lie above another if it is made at high pressure or temperature. DFT can also misrank two forms, as r²SCAN puts rutile above anatase, and hcp Co above bcc.", "Er is calculated as trivalent, with its 4f electrons held in the core, so their moment and levels are left out. Its PAW file is pslibrary's, regenerated with an added f projector that was set by agreement with VASP.", "The ground state's values with spin–orbit coupling are our DFT code's without it, plus the changes that VASP finds in r²SCAN, since our DFT code can't add it with our PAW files that hold 4f electrons in the core."], "values": {"mean_charges_e": {"Er": 1.54, "Ag": -0.53, "Sn": -1.01}, "charges_of_unlike_sites_e": {"Sn1": -0.62, "Sn2": -1.2}, "mean_basin_volumes_Å3": {"Er": 17.7, "Ag": 22.4, "Sn": 28.8}}, "structure": {"cell": {"a": 7.331, "c": 4.442}, "sites": [["Er", "3f", 0.4287, 0, 0], ["Ag", "3g", 0.753, 0, 0.5], ["Sn", "1a", 0, 0, 0], ["Sn", "2d", "1/3", "2/3", 0.5]], "relaxed_in": "r²SCAN", "starting_structure": "a calculated one from the Materials Project"}, "ground_state": {"method": "r²SCAN", "program": "our DFT code", "energy_above_hull_meV_per_atom": 21, "magnetic_order_without_4f_moments": "none"}, "notes_on_the_results": {"notes": ["The remaining notes are on the crystal's structure and ground state.", "The crystal lies 21 meV per atom above another structure of this formula, one from the Materials Project in space group P6_3mc."]}, "run_times": {"this_property": ["Our DFT code, r²SCAN single point with Bader charges (9 atoms, 539 k-points): 36 s on 4 vCPUs (AMD EPYC)."]}}